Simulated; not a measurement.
{"formula": "CaMn2AsN", "space_group": "Cmcm", "property": "magnetic ground state among collinear orders", "method": {"name": "r²SCAN", "program": "dft", "known_error": "On insulators without a U in our tests, it told rightly whether a magnet has a net moment or is an antiferromagnet in 124 of 135, missed measured ordered moments by 0.4 μB on average, and gave an order to 9 of 22 that really have none. Its competing phases and elements may have used any of our builds. Put on one zero, their energies agreed within 0.13 meV per atom in nine of ten, but about one magnetic run in fifty ended in another state."}, "notes": ["The moments are spins alone, and a site's is that within a sphere whose radius is about 0.4 of its atom's shortest bond."], "caution": "Some of these results are doubtful; see the notes after them.", "structure": {"cell": {"a": 3.763, "b": 11.662, "c": 7.257}, "sites": [["Ca", "4c", 0, 0.4666, 0.25], ["Mn", "8f", 0, 0.1573, 0.0527], ["As", "4c", 0, 0.7368, 0.25], ["N", "4a", 0, 0, 0]], "relaxed_in": "r²SCAN", "starting_structure": "a calculated one, made by putting other elements into a structure from the Materials Project or the Crystallography Open Database and relaxing it with the learned potential PET-OMat"}, "values": {"magnetic_order": "antiferromagnetic", "kind_of_order_is_decided_in_this_method": true, "net_moment_μB_per_formula_unit": 0.0, "site_moments_μB": {"Mn": [3.11, -3.11]}, "list_of_orders": [{"order": "the ground state's order (spins opposed in all of the Mn–Mn pairs at 2.87 Å, all at 2.89 Å and all at 3.77 Å)", "energy_meV_per_magnetic_atom": -440}, {"order": "spins opposed in none of the Mn–Mn pairs at 2.87 Å, all at 2.89 Å and all at 3.77 Å", "energy_meV_per_magnetic_atom": -392}, {"order": "spins opposed in all of the Mn–Mn pairs at 2.87 Å, half at 2.89 Å and all at 3.77 Å", "energy_meV_per_magnetic_atom": -357}, {"order": "spins opposed in all of the Mn–Mn pairs at 2.87 Å, none at 2.89 Å and all at 3.77 Å", "energy_meV_per_magnetic_atom": -325}, {"order": "parallel spins", "energy_meV_per_magnetic_atom": 0}]}, "ground_state": {"method": "r²SCAN", "program": "dft", "energy_above_hull_meV_per_atom": 5}, "notes_on_the_results": {"notes": ["By their coarse meshes of k-points, the list's energies can be several meV off.", "Spins are opposed in all of the Mn–Mn pairs at 2.86 Å and in all at 2.97 Å. The pairs that N bridges at over 140° are Mn–N–Mn at 3.75 Å (180°), all opposed.", "This is the lowest state found from 19 collinear starts. The list's distances and energies, per Mn, are from rougher runs with fewer k-points, on the structure relaxed from parallel spins. With the two compared states relaxed and with the full k-points, this state lies 464 meV per Mn below parallel spins. The list leaves out further states, from −288 up. In the list, the states at −392 and 0 are metals.", "Without a U, the gap in r²SCAN of a compound with moments on an open d shell can be several times too narrow."]}}